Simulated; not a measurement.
{"formula": "Er3CuSnS7", "space_group": "P6_3", "property": "point defect", "of": {"defect": "Sn vacancy"}, "method": {"name": "r²SCAN supercell at one k-point, searched from several starting structures in PBEsol, corrected for its size, and set against HSE06's band edges", "program": "VASP 6.6.1, with our DFT code for the band edges and the permittivity, and pydefect 0.10.1 for the correction", "known_error": "This sort of defect wasn't checked systematically, but donors' levels deeper than 0.1 eV were 0.4 eV from measured ones on average, and anion vacancies' 0.6 eV, and localised holes were up to 0.8 eV too deep; formation energies were 0.5 eV off for Schottky and Frenkel pairs, nearly all in halides, and a like calculation of neutral oxygen vacancies was 0.8 eV off."}, "notes": ["Charges from +2 to −4 were calculated, in a supercell of 48 atoms whose images lie 9.6 Å apart. There, at one mean-value k-point, away from Γ, VASP relaxed 44 defect structures with PBEsol, and then, with r²SCAN, the best at each charge that the defect held. A relaxation stops, often at its first step in the second functional, once it is predicted to gain under 4 meV more in the first or 8 meV in the second, and that gain is counted. One that runs out of steps may have up to 50 meV left. The size correction (after Kumagai and Oba) uses a static permittivity of 14.8 to 16.1 by axis.", "At a charge of −2 or above, the vacancy's holes can bond the anions around it in many ways. So further starting structures brought those anions together, or moved one towards the empty site. The most promising new structures, if any, were also relaxed in r²SCAN, and count where it finds them clearly lower. A still lower one isn't ruled out.", "The remaining notes are on the crystal's structure and ground state.", "Er is calculated as trivalent, with its 4f electrons held in the core, so their moment and levels are left out. Its PAW file is pslibrary's, regenerated with an added f projector that was set by agreement with VASP.", "r²SCAN puts Cu's and Ag's filled d levels too high, so such a compound's gap is typically 0.6 to 1.1 eV too narrow, and can close.", "The ground state's values with spin–orbit coupling are our DFT code's without it, plus the changes that VASP finds in r²SCAN, since our DFT code can't add it with our PAW files that hold 4f electrons in the core."], "caution": "Some of these results are doubtful; see the notes after them.", "structure": {"cell": {"a": 9.634, "c": 6.234}, "sites": [["Er", "6c", 0.1553, 0.3604, 0], ["Cu", "2a", 0, 0, 0.1217], ["Sn", "2b", "1/3", "2/3", 0.4358], ["S", "2b", "1/3", "2/3", 0.8182], ["S", "6c", 0.0817, 0.5592, 0.2521], ["S", "6c", 0.1191, 0.2628, 0.5859]], "relaxed_in": "r²SCAN", "starting_structure": "a calculated one from the Materials Project"}, "values": {"host_band_gap_eV": 2.48, "stable_charges": [2, 0, -2, -3, -4], "further_charges_may_be_stable": true, "transition_levels": [{"charges": "+2/0", "above_valence_band_eV": 0.78, "below_conduction_band_eV": 1.7}, {"charges": "0/-2", "above_valence_band_eV": 1.26, "below_conduction_band_eV": 1.23}, {"charges": "-2/-3", "above_valence_band_eV": null, "below_conduction_band_eV": null}, {"charges": "-3/-4", "above_valence_band_eV": 1.93, "below_conduction_band_eV": 0.56, "kind": "hole localised at the defect"}], "formation_energy_with_fermi_level_at_valence_band_top_eV": {"+2": 1.31, "0": 2.88, "-2": 5.39, "-3": 6.99, "-4": 8.92}, "formation_energy_with_fermi_level_in_mid_gap_eV": 2.88, "growth_for_these_energies": {"favours_the_defect": "most", "chemical_potentials_from_elements_at_0_K_eV": {"Sn": -0.48}, "in_equilibrium_with": ["the phases into which the crystal would decompose, in its place", "solid SnS₂ from the Materials Project", "solid Sn₂S₃ from the Materials Project"]}, "unpaired_electrons": {"+2": 0, "0": 0, "-2": 0, "-3": 1, "-4": 0}}, "ground_state": {"method": "r²SCAN", "program": "our DFT code", "energy_above_hull_meV_per_atom": 31, "magnetic_order_without_4f_moments": "none"}, "notes_on_the_results": {"notes": ["Aligned by the mean electrostatic potential, HSE06's valence-band top lies 0.52 eV below r²SCAN's, and its conduction-band bottom 0.17 eV above r²SCAN's, whose gap is 1.80 eV with the supercell's settings. These values leave out spin–orbit coupling, which narrows the ground state's gap by 0.02 eV. The 4f electrons of Er are held in the core, so any band edge, level or trapping that they would bring is left out. Unless it is said below, a deep level stays put while those edges move, so its depth changes by that edge's shift.", "The level (+2/0) is where those two charges cross, but the charge +1 may be stable between them, since its electron might trap itself in so polar a crystal, and no distortion that would trap it was calculated. The charge of 0 may not be stable at all, since the state at a charge of +1 may lie lower. The level (0/−2) is where those two charges cross, but the charge −1 may be stable between them, since its hole might trap itself in so polar a crystal, and no distortion that would trap it was calculated. The charge of 0 may not be stable at all, since the state at a charge of −1 may lie lower. The level (−2/−3) isn't settled, since if the localised hole comes out too deep, it comes out too near the valence band. The crossing (−2/−4) doesn't depend on that, and lies 1.76 eV above the valence-band top. At the level (−3/−4) the hole is localised on a single S (one with 3 Er neighbours). Its energy is taken from the orbital that it empties, in the distorted cell with that orbital filled, since r²SCAN would spread it out, and moves with the valence-band top from r²SCAN to HSE06. In our tests holes that spread this far over their neighbours came out 0.2 to 0.3 eV too deep in a cell of the usual size.", "At a charge of −4, its 4 nearest S (at first 2.39 Å away) move by under 0.05 Å on average. At a charge of −2, its 4 nearest S (at first 2.39 Å away) move by up to 0.2 Å outwards and 0.7 Å inwards, and two S have formed a bond of 2.10 Å. At a charge of 0, one S atom nearby moves 1.9 Å, into the empty site, and then has 2 S at 2.08 Å. At a charge of +2, one S atom nearby moves 2.6 Å, into the empty site, and then has 3 S at 2.08 Å. At a charge of −3 the defect has the localised hole. 48% of its orbital is on one S, with 18% in all on two more S and 8% on one Cu, up to 4.7 Å away. The first S's 3 bonds to Er, of 2.62 to 2.86 Å, lengthen by between 0.08 and 0.25 Å.", "These energies put the crystal 31 meV per atom above its competing phases of other formulas, so it is taken as level with them, which narrows the chemical potentials' range or fixes them.", "The following capture's numbers are only for information, and aren't settled, since the carrier is loosely trapped, and in GaN such a one's emission came out 0.8 eV too low. At a charge of −3 the defect can capture an electron from the conduction-band bottom, which frees 0.56 eV. The atoms then move, by 4.5 amu^½ Å in mass-weighted distance, and give 0.35 eV to phonons, so the emission peaks at 0.21 eV. Of that relaxation, 0.04 eV is the correction for the cell's size, mostly for the ions' polarisation beyond it. The motion and its forces are only those within the cell. By the forces that set off that motion, the phonons' mean energy is 18 meV, and so the Huang–Rhys factor is 20. That makes the band 0.18 eV wide at half its height in the cold, and 0.32 eV at 300 K. The two states' parabolas cross 0.03 eV up, which is the classical barrier to capture without light. Any error in HSE06's gap passes into these energies.", "These further numbers aren't settled. States at a charge of +1 and −1 aren't counted, since this method can't put a further, loosely held hole on the same footing as the trapped first one. If they are counted, then by r²SCAN's own states, at +2, +1, 0, −1, −2, −3 and −4, without the trapped one, the metastable (+2/+1) lies 0.79 eV above the valence-band top, and the metastable (−1/−2) lies 0.95 eV above the valence-band top.", "With the Fermi level at the conduction-band bottom, Er on Sn's site and a distant vacancy of Er together cost 0.7 eV less, so there this vacancy may turn into such a pair. By this method a hole also traps itself in the perfect crystal, by perhaps 0.17 eV, so no more than the rest of its depth binds it to the defect.", "These numbers aren't settled, and are only for information. Counted from the valence-band top, the runs put the level (−2/−3) at 1.60 eV.", "With the Fermi level less than 0.25 eV below the conduction-band bottom its energy is below zero, so it would form until it had pushed the Fermi level back.", "The size correction reaches 3.0 eV, so the energy at a charge of −4 is less sure. The charge −3 is stable by only 0.16 eV, which is within this method's error, so it may not be stable at all. At a charge of +2 it has in effect become S on Sn's site beside a vacancy of S. No barrier to that change was calculated, so a plain vacancy may persist, with other levels. Only the nearest neighbours are listed, so longer bonds may be left out. HSE06 often makes so wide a gap too narrow, by a few tenths of an eV or, in the widest, by over 2 eV, so levels may lie further from one edge or both than is given, and one just inside the true gap may be missed. The edges' error also passes into the formation energies of charged states, and of those with a shallow or localised carrier."]}, "run_times": {"this_property": ["Our DFT code, r²SCAN single point (24 atoms, 36 k-points): 29 s on 4 vCPUs (Intel Xeon).", "Our DFT code, HSE06 single point with band energies (24 atoms, 36 k-points, bands at 2 k-points): 4.6 min on 16 vCPUs (AMD EPYC).", "Our DFT code, r²SCAN single point with band energies (24 atoms, 45 k-points, bands at 4 k-points): 57 s on 4 vCPUs (Intel Xeon).", "Our DFT code, r²SCAN DFPT Γ-point phonons, permittivity and Born charges with their ground state (24 atoms, 45 k-points, 288-point k-mesh for the field's response in a reduced basis): 19 min on 16 vCPUs (AMD EPYC).", "pydefect, finite-size charge corrections, 48 runs: 1 to 6 s each on 4 vCPUs, summing to 2.0 min.", "Its runs, timed or not, include those on the perfect crystal, and any on an element, but not those behind its hull of competing phases."]}}